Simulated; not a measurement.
{"formula": "CaCoSi3", "space_group": "Cmmm", "property": "Bader charges", "method": {"name": "r²SCAN, with Bader's analysis of the density", "program": "our DFT code", "known_error": "In our tests on over 100 crystals, our DFT code's and VASP's mean charges of an element differed by 0.01 e in the median, and by about 0.3 e at most, in perchlorates, where our DFT code's match a calculation with all the electrons."}, "notes": ["Sites are numbered by element in the order of the structure's list, and are given only where an element's atoms differ by 0.05 e or more.", "A Bader charge is not an oxidation state: in a salt it's usually smaller, and in an alloy it also counts how the atoms share the space.", "Our own script averages the atoms' charges, and gives any maximum of the density on a bond between two like atoms of a non-metal or metalloid to those atoms.", "Electrons between the atoms, as in an electride, count as an atom's unless the density has a maximum there.", "The remaining notes are on the crystal's structure and ground state.", "r²SCAN puts the magnetic metals Cr, Fe and Co too low in energy beside many of their compounds, so one that has been made can seem unstable, most of all where that element is among its competing phases."], "caution": "The crystal's structure or ground state is in some doubt; see the notes after the results.", "values": {"mean_charges_e": {"Ca": 1.36, "Co": -0.95, "Si": -0.14}, "charges_of_unlike_sites_e": {"Si1": 0.06, "Si2": 0.22, "Si3": -0.69}, "mean_basin_volumes_Å3": {"Ca": 12.5, "Co": 15.8, "Si": 18.3}}, "structure": {"cell": {"a": 3.878, "b": 21.087, "c": 4.071}, "sites": [["Ca", "4i", 0, 0.1685, 0], ["Co", "4j", 0, 0.3927, 0.5], ["Si", "4i", 0, 0.444, 0], ["Si", "4j", 0, 0.0559, 0.5], ["Si", "4j", 0, 0.2843, 0.5]], "relaxed_in": "r²SCAN", "starting_structure": "a calculated one from the Alexandria database"}, "ground_state": {"method": "r²SCAN", "program": "our DFT code", "energy_above_hull_meV_per_atom": 96, "magnetic_order": "none"}, "notes_on_the_results": {"notes": ["The remaining notes are on the crystal's structure and ground state.", "Another structure of this formula, one built by analogy with a form of CaIrSi₃, in space group I4mm, lies 30 meV per atom below the crystal."]}, "run_times": {"this_property": ["Our DFT code, r²SCAN single point with Bader charges (10 atoms, 560 k-points): 58 s on 4 vCPUs (Intel Xeon)."]}}